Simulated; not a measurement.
{"formula": "RbCrO3Cl", "space_group": "P2_1/c", "property": "surface energy and band edges", "of": {"face": "(0 0 1)", "termination": "O, with O at 1.18 Å beneath it as cut"}, "method": {"name": "r²SCAN on a slab, with HSE06 for the band edges that are marked so", "program": "dft", "known_error": "In our tests on ten faces, ionisation energies were on average 0.4 eV off in HSE06 and 0.8 in r²SCAN, and up to 1.1 and 1.7 too low (MgO), and seven faces' affinities 0.3 and 0.4 eV off on average, and up to 0.9 and 1.2; the surface energy is untested."}, "notes": ["The band edges are the crystal's own, and leave out the face's states in the gap.", "The cut isn't flat, but goes round some atoms.", "The cut breaks 9.8 Rb–O (2.92 to 2.98 Å) and 3.3 Rb–Cl (3.75 Å) bonds per nm², for the two new faces together.", "The slab is bare and stoichiometric. A learned potential (PET-OMat) chose its cut and starting positions, from which r²SCAN relaxed it, with its middle held. A reconstruction may have been missed.", "The remaining notes are on the crystal's structure and ground state.", "In a chromate or an alkali metal's vanadate, the gap in r²SCAN can be too wide, as four were by 15 to 23% in our tests."], "caution": "Some of these results are doubtful; see the notes after them.", "values": {"surface_energy_J_per_m2": 0.13, "ionisation_energy_eV": 7.71, "electron_affinity_eV": 4.58, "ionisation_energy_hse06_eV": 8.52, "electron_affinity_hse06_eV": 4.13, "gap_at_face_eV": 3.01, "filled_surface_states_above_valence_top_eV": 0.12, "tensile_surface_stress_averaged_over_directions_N_per_m": 0.1, "outer_atoms_move_out_from_slab_middle_A": {"O": -0.14}}, "structure": {"cell": {"a": 8.038, "b": 7.583, "c": 8.023, "beta": 90.9}, "sites": [["Rb", "4e", 0.1833, 0.1446, 0.1353], ["Cr", "4e", 0.2223, 0.6275, 0.1299], ["Cl", "4e", 0.4521, 0.7213, 0.6411], ["O", "4e", 0.0718, 0.7341, 0.6178], ["O", "4e", 0.2072, 0.5113, 0.2953], ["O", "4e", 0.2233, 0.5011, 0.9707]], "relaxed_in": "r²SCAN", "starting_structure": "a measured one from the Crystallography Open Database", "slab": {"atoms": 72, "thickness_A": 24.1, "surface_cell": {"a": 7.58, "b": 8.04, "gamma": 90.0}}}, "ground_state": {"method": "r²SCAN", "program": "dft", "energy_above_hull_meV_per_atom": 5, "magnetic_order": "none"}, "notes_on_the_results": {"notes": ["The face is weakly bound and r²SCAN lacks long-range dispersion forces, so its surface energy may be too low.", "Another cut of this face gives 0.15 J/m²."]}, "run_times": {"this_property": ["The learned potential PET-OMat, first guess at the structure, which DFT may not use (24 atoms): 14 s on 4 vCPUs (AMD EPYC).", "The learned potential PET-OMat, screening and relaxations of candidate slabs, 4 runs: from 7 s (at most 200 atoms) to 18 min (at most 128 atoms, 16 faces) on 16 vCPUs (AMD EPYC), summing to 25 min.", "r²SCAN relaxation in a fixed cell, 12 runs (6 k-points, cell with vacuum): from 25 s (48 atoms, 5 steps) to 63 s (72 atoms, 8 steps) on 16 vCPUs, summing to 8.1 min.", "r²SCAN single point, 15 runs (cell with vacuum): from 12 s to 76 s (both of those: 48 atoms, 9 k-points) on 16 vCPUs, summing to 6.9 min.", "r²SCAN single point, 6 runs: from 13 s (24 atoms, 3×3×3 k-mesh) to 50 s (48 atoms, 4 k-points, cell with vacuum) on 4 vCPUs, summing to 3.1 min.", "r²SCAN single point with band energies, 6 runs (72 atoms, cell with vacuum): from 45 s to 84 s (both of those: 9 k-points, bands at 16 k-points) on 16 vCPUs, summing to 6.5 min.", "r²SCAN single point with band energies, 2 runs (24 atoms, bands at 1 k-point): 12 s (12 k-points) and 17 s (3×3×3 k-mesh) on 4 vCPUs.", "HSE06 single point with band energies (24 atoms, 12 k-points, bands at 1 k-point): 22 s on 16 vCPUs (AMD EPYC).", "HSE06 single point, 6 runs (48 atoms, 4 k-points, cell with vacuum): 54 s to 1.9 min each on 16 vCPUs, summing to 7.9 min.", "Together these used 15 vCPU-hours.", "These runs were for 6 cuts of its faces together."]}}